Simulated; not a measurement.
{"formula": "CuTi16S32", "space_group": "R3m", "property": "Bader charges", "method": {"name": "r²SCAN, with Bader's analysis of the density", "program": "our DFT code", "known_error": "In our tests on over 100 crystals, our DFT code's and VASP's mean charges of an element differed by 0.01 e in the median, and by about 0.3 e at most, in perchlorates, where our DFT code's match a calculation with all the electrons."}, "notes": ["Sites are numbered by element in the order of the structure's list, and are given only where an element's atoms differ by 0.05 e or more.", "A Bader charge is not an oxidation state: in a salt it's usually smaller, and in an alloy it also counts how the atoms share the space.", "Our own script averages the atoms' charges, and gives any maximum of the density on a bond between two like atoms of a non-metal or metalloid to those atoms.", "Electrons between the atoms, as in an electride, count as an atom's unless the density has a maximum there."], "values": {"mean_charges_e": {"Cu": 0.63, "Ti": 1.86, "S": -0.95}, "charges_of_unlike_sites_e": {"S1": -1.0, "S2": -0.95, "S3": -0.95, "S4": -0.94, "S5": -0.95, "S6": -0.94, "S7": -0.94, "S8": -0.94, "S9": -0.94, "S10": -0.95, "S11": -0.94, "S12": -0.94, "S13": -0.94, "S14": -0.94, "S15": -0.94, "S16": -1.01}, "mean_basin_volumes_Å3": {"Cu": 13.2, "Ti": 8.8, "S": 25.0}}, "structure": {"cell": {"a": 6.963, "c": 68.249}, "sites": [["Cu", "3a", 0, 0, 0], ["Ti", "3a", 0, 0, 0.0951], ["Ti", "3a", 0, 0, 0.3459], ["Ti", "3a", 0, 0, 0.592], ["Ti", "3a", 0, 0, 0.8436], ["Ti", "9b", 0.1661, 0.8339, 0.8024], ["Ti", "9b", 0.1676, 0.8324, 0.5515], ["Ti", "9b", 0.1672, 0.8328, 0.0534], ["Ti", "9b", 0.1697, 0.8303, 0.3009], ["S", "3a", 0, 0, 0.0329], ["S", "3a", 0, 0, 0.1556], ["S", "3a", 0, 0, 0.2817], ["S", "3a", 0, 0, 0.4065], ["S", "3a", 0, 0, 0.5318], ["S", "3a", 0, 0, 0.6548], ["S", "3a", 0, 0, 0.7823], ["S", "3a", 0, 0, 0.9051], ["S", "9b", 0.1627, 0.8373, 0.1151], ["S", "9b", 0.1621, 0.8379, 0.3655], ["S", "9b", 0.1633, 0.8367, 0.6145], ["S", "9b", 0.1631, 0.8369, 0.8647], ["S", "9b", 0.1708, 0.8292, 0.2391], ["S", "9b", 0.1704, 0.8296, 0.4894], ["S", "9b", 0.1703, 0.8297, 0.7397], ["S", "9b", 0.1746, 0.8254, 0.9892]], "relaxed_in": "r²SCAN", "starting_structure": "a calculated one from the Materials Project"}, "ground_state": {"method": "r²SCAN", "program": "our DFT code", "energy_above_hull_meV_per_atom": 8, "magnetic_order": "none"}, "run_times": {"this_property": ["Our DFT code, r²SCAN single point with Bader charges (49 atoms, 98 k-points): 1.8 min on 16 vCPUs (Intel Xeon)."]}}